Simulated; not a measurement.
{"formula": "CoZn2Si", "space_group": "P6_3/mmc", "property": "plasma frequency and Fermi velocity", "method": {"name": "r²SCAN", "program": "The DFT code and BoltzTraP2 26.3.1", "known_error": "In our tests on 28 metals, its plasma frequencies missed the measured ones by 13% in the median and were mostly too high, most of all in the magnets Fe and FeSn, at 1.7 and 2.6 times the measured."}, "notes": ["BoltzTraP2 interpolated the bands from 2496 irreducible k-points. The sums over the Fermi surface are at 300 K, without spin–orbit coupling. The plasma frequency is Drude's, unscreened. All electrons are taken to have one mean free path λ, which isn't calculated. Correlations that make electrons heavier are left out.", "The remaining notes are on the crystal's structure and ground state.", "r²SCAN puts the magnetic metals Cr, Fe and Co too low in energy beside many of their compounds, so one that has been made can seem unstable, most of all where that element is among its competing phases."], "structure": {"cell": {"a": 3.87, "c": 7.975}, "sites": [["Co", "2c", "1/3", "2/3", 0.25], ["Zn", "4f", "1/3", "2/3", 0.5754], ["Si", "2b", 0, 0, 0.25]], "relaxed_in": "r²SCAN", "starting_structure": "a calculated one from the Alexandria database"}, "values": {"plasma_frequency_eV": 5.17, "rms_fermi_velocity_1e5_m_per_s": 7.6, "resistivity_times_mean_free_path_1e-16_ohm_m2": 14.7, "lowest_plasma_frequency_eV": 2.42, "highest_plasma_frequency_eV": 6.09, "resistivity_times_mean_free_path_along_best_axis_1e-16_ohm_m2": 10.8, "resistivity_times_mean_free_path_along_worst_axis_1e-16_ohm_m2": 54.8}, "ground_state": {"method": "r²SCAN", "program": "dft", "energy_above_hull_meV_per_atom": 75, "magnetic_order": "none"}, "notes_on_the_results": {"notes": ["The plasma frequency is 6.09 eV in the ab plane and 2.42 along c, with a root mean square of 5.17. On their own k-mesh, these sums have 0.23 states per eV and atom at the Fermi level.", "The resistivity times λ is 10.8 × 10⁻¹⁶ Ω m² in the ab plane and 54.8 along c, with a harmonic mean of 14.7."]}, "run_times": {"this_property": ["r²SCAN single point with band energies, 2 runs (8 atoms, 500 k-points): 22 s (bands at 76 k-points) and 31 s (bands at 165 k-points) on 4 vCPUs (Intel Xeon).", "r²SCAN single point with band energies, 8 runs (8 atoms, 500 k-points): from 7 s (bands at 427 k-points) to 26 s (bands at 1,026 k-points) on 16 vCPUs (Intel Xeon), summing to 2.0 min.", "BoltzTraP2, band interpolation and Boltzmann transport, 5 runs (8 atoms): from 7 s (5 bands, 427 irreducible k-points) to 54 s (4 bands, 2,496 irreducible k-points) on 4 vCPUs (AMD EPYC), summing to 91 s.", "Together these used 42 vCPU-minutes."]}}